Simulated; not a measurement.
{"formula": "NaBaTbWO6", "space_group": "F-43m", "property": "effective masses", "method": {"name": "r²SCAN without spin–orbit coupling or phonons, as the bare bands' conductivity masses, averaged over each edge's carriers at 300 K", "program": "Our DFT code and BoltzTraP2 26.3.1", "known_error": "We have no test with 4f electrons in the core, and in our tests against HSE06 with spin–orbit coupling, r²SCAN's mean masses were 8% off for the electrons of 12 semiconductors and 13% off for the holes of nine, which were mostly too light."}, "notes": ["The distance to the next band is the least at one k-point, among the states within 0.1 eV of the edge.", "Spin–orbit coupling on its heavy atoms can change the masses markedly.", "Real 4f levels, which are left out, can lie within the gap, and then take the place of a band edge.", "The remaining notes are on the crystal's structure and ground state.", "Tb is calculated as trivalent, with its 4f electrons held in the core, so their moment and levels are left out. Its PAW file is pslibrary's, regenerated with an added f projector that was set by agreement with VASP.", "Tb's filled 4f level can really lie above the anions' bands, and narrow the gap greatly.", "The gap in r²SCAN is usually too narrow, unless a real 4f level lies inside it.", "The ground state's values with spin–orbit coupling are our DFT code's without it, plus the changes that VASP finds in r²SCAN, since our DFT code can't add it with our PAW files that hold 4f electrons in the core."], "values": {"electron_mass_mₑ": 0.67, "electron_density_of_states_mass_mₑ": 2.9, "effective_density_of_conduction_states_at_300_K_per_cm3": 1.2e+20, "conduction_bottom_at": "X", "distance_to_the_next_conduction_band_eV": 0.12, "hole_mass_mₑ": 2.5, "hole_density_of_states_mass_mₑ": 9.8, "effective_density_of_valence_states_at_300_K_per_cm3": 7.6e+20, "valence_top_at": "Γ", "distance_to_the_next_valence_band_eV": 0.0}, "structure": {"cell": {"a": 8.328}, "sites": [["Na", "4a", 0, 0, 0], ["Ba", "4b", 0.5, 0.5, 0.5], ["Tb", "4c", 0.25, 0.25, 0.25], ["W", "4d", 0.75, 0.75, 0.75], ["O", "24g", 0.5193, 0.25, 0.25]], "relaxed_in": "r²SCAN", "starting_structure": "a calculated one from the Materials Project"}, "ground_state": {"method": "r²SCAN", "program": "our DFT code", "energy_above_hull_meV_per_atom": 41, "magnetic_order_without_4f_moments": "none"}, "notes_on_the_results": {"notes": ["Three bands meet at the valence top, to within 5 meV."]}, "run_times": {"this_property": ["Our DFT code, r²SCAN single point with band energies, 3 runs (10 atoms, 4×4×4 k-mesh): from 12 s (bands at 20 k-points) to 30 s (bands at 97 k-points) on 4 vCPUs (Intel Xeon), summing to 66 s.", "Our DFT code, r²SCAN single point with band energies, 3 runs (10 atoms, 4×4×4 k-mesh): from 8 s (bands at 195 k-points) to 23 s (bands at 320 k-points) on 16 vCPUs, summing to 42 s.", "BoltzTraP2, band interpolation and Boltzmann transport (10 atoms, 6 bands, 396 irreducible k-points): 18 s on 4 vCPUs (AMD EPYC).", "Together these used 17 vCPU-minutes."]}}